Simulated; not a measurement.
{"material": "amorphous SiO₂/largely crystalline HfO₂ with an oxide layer of 75% Po and 25% Ta", "family": "dipole layers between amorphous silica and largely crystalline hafnia", "design": {"dopant": "Po", "codopant": "Ta", "share": 25}, "added_cations_1e14_per_cm2": {"Po": 5.44, "Ta": 1.81}, "method": "Learned potentials made this structure. NEP89 quenched the two films, and PET-MAD relaxed them, and then, with every mass set to 25 u, melted the middle of the stack at 5000 K, held it at 3200 K for 4.5 ps, cooled it to 1400 K in 9 ps and then to 100 K, and relaxed it. r²SCAN at 500 eV (PAW, Γ point, dipole correction) then relaxed it for up to 12 steps, towards 0.12 eV/Å. Atoms tagged 0 stayed where the potentials put them, and those tagged 2 moved as one body. The undoped stacks' and crystalline oxides' values were calculated beforehand in the DFT code, with the same PAW files. A threshold shift is the vacuum step of a blank, which is the same stack with a layer of HfO₂, less this stack's.", "check_against_measurements": "This method missed its check: for six elements, differences between mean shifts were 0.32 V off, where 0.25 was allowed and predicting no change gives 0.44. That supports a large change's direction, and not its size. The other quantities are unchecked. No measured shift was compared for Po.", "limits": "There is no silicon channel, gate metal or fixed charge, and the layer was put at the interface by hand. The potentials have no explicit long-range electrostatics. PET-MAD's energies favour large dipoles more than r²SCAN's do, so it probably exaggerates differences between layers. The slab's free faces can set its gap. The melt's height is fixed by an assumed volume for each oxide, which the added thickness mostly repeats.", "note": "This is one small glass. Its step scatters from glass to glass by 0.6 to 1.2 V, depending on the layer, so only the mean of many is a prediction. A state's shares are as the DFT code divides it among the atoms, and another division would give other shares.", "zero_of_the_shifts": "The blank only adds HfO₂ to HfO₂, which should shift nothing, yet its vacuum step lies 0.26 ± 0.05 V from that of the stack with no layer, for an unknown cause. So the zero of these shifts is unsure by about that much, and those from the blank were mostly more negative than the measured ones.", "threshold_shift_of_all_cells_V": {"mean": -0.857, "standard_error": 0.063, "cells": 126, "mean_from_the_stack_with_no_layer": -0.587}, "r2SCAN": {"vacuum_step_hafnia_less_silica_eV": -1.319, "slab_gap_eV": 1.522, "highest_filled_state_shares": {"O": 0.33, "Si": 0.0, "Hf": 0.01, "Po": 0.65, "Ta": 0.0}, "lowest_empty_state_shares": {"O": 0.47, "Si": 0.01, "Hf": 0.09, "Po": 0.39, "Ta": 0.04}, "threshold_shift_V": -0.143, "largest_force_left_eV_per_angstrom": 0.777, "dopants": {"Po": {"effective_coordination_number": 3.59, "oxygen_bond_angstrom": 2.121, "share_of_its_oxygens_on_Si": 0.29, "share_of_its_oxygens_on_Hf": 0.43}, "Ta": {"effective_coordination_number": 5.5, "oxygen_bond_angstrom": 1.983, "share_of_its_oxygens_on_Si": 0.0, "share_of_its_oxygens_on_Hf": 0.75}}, "Si_O_Si_bridges": 45, "oxygens_on_one_Si": 6, "O_O_bonds": 1}, "structure_from_the_learned_potentials": {"cell_angstrom": [10.5, 10.5, 30.0], "elements": "O Si O O O O O O O O O O O Si Si Si O O Si Si O O O O Si Si O Si Si O Si O Si O O O O Si O Si Si O O O Si O O O O O Si O O O O O O O Si O Si O Si O O Si Si Si Si O O O Hf O O Hf Hf O O O O O O O O O O O O Hf O O O Hf O Hf O O O O O O Hf O Hf O O Hf Hf Hf O O Hf O O O Hf Hf O O O O Hf O Hf Hf O Hf O Hf O Hf O O Hf Hf O O O Hf O O O Hf Po Ta Po Po O O O Po O O O O Po O Po O O O O O O O Ta O O", "tags": "0110011100010000110011011111000110010011100000101001011000011110001100111112112222211121222111121121222111221121222211221121212211222112221112121111111111111111111111111", "positions_angstrom": [[9.02, 7.674, 6.298], [0.41, 5.802, 12.409], [3.914, 8.12, 11.425], [6.569, 7.898, 8.908], [5.704, 0.952, 7.949], [0.304, 1.371, 16.567], [4.359, 5.971, 12.915], [1.806, 1.818, 14.066], [7.184, 9.766, 6.36], [5.627, 4.313, 5.732], [6.888, 3.154, 7.616], [9.351, 9.702, 13.643], [9.786, 10.264, 6.257], [10.114, 6.482, 6.636], [3.222, 9.884, 6.578], [6.782, 3.162, 5.988], [8.546, 5.24, 19.722], [3.98, 4.966, 17.56], [4.653, 4.762, 6.997], [9.652, 3.538, 6.272], [0.914, 6.313, 10.906], [1.737, 4.255, 9.56], [3.261, 10.345, 8.13], [6.056, 2.448, 10.005], [4.422, 6.581, 11.416], [2.017, 5.872, 9.786], [2.107, 9.871, 10.458], [9.726, 3.248, 11.413], [9.175, 4.836, 8.894], [6.327, 1.685, 5.498], [5.993, 0.391, 6.426], [5.612, 10.476, 14.587], [2.913, 9.348, 11.815], [0.166, 2.249, 6.131], [3.303, 5.57, 6.573], [1.717, 5.947, 13.353], [5.41, 5.811, 7.963], [2.508, 6.942, 6.99], [3.931, 10.484, 12.385], [7.046, 1.448, 10.873], [7.652, 9.001, 9.595], [2.224, 7.022, 8.582], [3.272, 8.268, 6.498], [9.987, 6.098, 8.228], [8.67, 9.215, 6.788], [1.891, 0.118, 5.957], [10.241, 4.289, 12.626], [4.352, 3.371, 7.834], [6.361, 1.051, 12.283], [10.084, 5.055, 5.826], [0.534, 0.724, 6.66], [9.598, 4.395, 10.326], [1.067, 7.062, 6.278], [0.507, 2.34, 11.016], [5.834, 6.273, 10.713], [8.748, 9.251, 8.41], [8.274, 3.358, 5.416], [9.363, 3.619, 7.856], [5.638, 2.512, 8.423], [8.408, 2.282, 11.359], [5.1, 0.719, 13.222], [3.442, 5.737, 10.48], [1.952, 2.963, 10.56], [4.597, 10.316, 5.858], [0.81, 0.624, 8.29], [6.348, 6.304, 9.163], [2.991, 2.792, 13.52], [3.178, 5.67, 13.97], [2.168, 0.381, 9.179], [7.698, 5.417, 9.158], [9.815, 6.941, 12.761], [2.707, 1.807, 9.74], [8.886, 1.61, 20.349], [1.926, 0.137, 18.941], [7.163, 7.749, 21.048], [1.918, 0.822, 24.151], [1.935, 1.553, 20.471], [0.149, 8.346, 20.928], [3.668, 7.221, 24.582], [3.667, 10.028, 24.523], [7.166, 10.03, 24.531], [7.169, 1.972, 24.581], [3.668, 4.779, 24.528], [0.194, 5.825, 20.822], [7.152, 2.93, 20.765], [7.681, 6.911, 15.119], [8.908, 4.826, 22.575], [3.744, 0.501, 20.54], [8.917, 7.547, 22.767], [8.917, 0.825, 24.153], [5.416, 10.074, 22.57], [0.081, 3.018, 20.938], [3.654, 8.283, 20.883], [5.394, 1.593, 20.537], [0.09, 0.554, 20.533], [1.918, 6.073, 24.156], [0.421, 8.968, 17.042], [7.105, 0.404, 20.31], [8.907, 10.074, 22.569], [4.946, 2.777, 18.795], [7.166, 4.781, 24.536], [5.417, 4.825, 22.574], [5.419, 0.824, 24.155], [1.895, 5.482, 19.051], [5.33, 6.931, 20.663], [3.766, 3.059, 20.944], [3.668, 1.969, 24.581], [0.169, 3.41, 23.055], [3.572, 9.377, 19.036], [1.886, 6.891, 20.64], [1.916, 4.821, 22.573], [3.434, 6.591, 15.298], [3.67, 8.659, 23.052], [1.919, 2.295, 22.764], [5.418, 7.546, 22.77], [1.915, 10.07, 22.568], [8.834, 5.446, 16.105], [8.993, 6.971, 20.642], [0.166, 10.029, 24.521], [0.169, 7.221, 24.581], [5.26, 0.214, 18.392], [1.978, 3.063, 19.114], [0.168, 8.658, 23.051], [8.871, 8.264, 19.078], [7.168, 3.415, 23.058], [7.132, 4.092, 18.875], [7.169, 7.223, 24.584], [3.669, 3.41, 23.055], [9.217, 2.902, 18.725], [0.142, 4.389, 19.387], [0.17, 1.97, 24.58], [8.917, 6.075, 24.158], [5.42, 2.297, 22.769], [7.006, 9.079, 16.868], [0.169, 9.521, 19.107], [5.419, 6.074, 24.159], [8.918, 2.298, 22.767], [0.167, 4.779, 24.526], [9.036, 3.465, 15.895], [7.215, 9.438, 18.792], [10.186, 5.586, 17.675], [1.918, 7.544, 22.766], [5.644, 5.23, 19.602], [7.168, 8.664, 23.055], [1.572, 0.259, 15.425], [8.962, 1.833, 16.852], [10.09, 8.82, 12.003], [7.479, 9.315, 14.856], [10.289, 6.706, 15.406], [8.19, 0.668, 15.648], [7.256, 0.057, 10.054], [5.126, 1.647, 16.919], [3.596, 5.772, 20.713], [7.229, 5.227, 17.245], [1.767, 9.025, 12.9], [1.805, 8.115, 19.064], [1.16, 7.036, 16.844], [3.142, 4.12, 14.438], [4.966, 6.811, 16.73], [8.958, 0.332, 18.51], [3.191, 0.695, 16.516], [5.522, 8.235, 19.134], [3.644, 8.339, 17.247], [4.444, 2.106, 13.744], [7.109, 2.299, 17.596], [8.28, 8.344, 10.926], [3.558, 4.379, 19.299], [6.25, 7.028, 14.857], [2.74, 3.241, 11.97]]}, "structure_after_r2SCAN": {"cell_angstrom": [10.5, 10.5, 30.0], "elements": "O Si O O O O O O O O O O O Si Si Si O O Si Si O O O O Si Si O Si Si O Si O Si O O O O Si O Si Si O O O Si O O O O O Si O O O O O O O Si O Si O Si O O Si Si Si Si O O O Hf O O Hf Hf O O O O O O O O O O O O Hf O O O Hf O Hf O O O O O O Hf O Hf O O Hf Hf Hf O O Hf O O O Hf Hf O O O O Hf O Hf Hf O Hf O Hf O Hf O O Hf Hf O O O Hf O O O Hf Po Ta Po Po O O O Po O O O O Po O Po O O O O O O O Ta O O", "tags": "0110011100010000110011011111000110010011100000101001011000011110001100111112112222211121222111121121222111221121222211221121212211222112221112121111111111111111111111111", "positions_angstrom": [[9.02, 7.674, 6.298], [0.378, 5.77, 12.388], [3.859, 8.107, 11.366], [6.569, 7.898, 8.908], [5.704, 0.952, 7.949], [-0.03, 1.491, 16.584], [4.329, 5.99, 12.888], [1.628, 1.943, 14.075], [7.184, 9.766, 6.36], [5.627, 4.313, 5.732], [6.888, 3.154, 7.616], [9.232, 9.691, 13.507], [9.786, 10.264, 6.257], [10.114, 6.482, 6.636], [3.222, 9.884, 6.578], [6.782, 3.162, 5.988], [8.211, 5.343, 19.646], [3.646, 5.226, 17.584], [4.653, 4.762, 6.997], [9.652, 3.538, 6.272], [0.915, 6.281, 10.888], [1.743, 4.225, 9.555], [3.261, 10.345, 8.13], [6.06, 2.484, 9.988], [4.4, 6.581, 11.394], [2.018, 5.847, 9.775], [1.979, 9.789, 10.357], [9.72, 3.216, 11.405], [9.175, 4.836, 8.894], [6.327, 1.685, 5.498], [5.993, 0.391, 6.426], [5.454, 9.944, 14.01], [2.824, 9.322, 11.704], [0.166, 2.249, 6.131], [3.303, 5.57, 6.573], [1.685, 5.875, 13.322], [5.41, 5.811, 7.963], [2.508, 6.942, 6.99], [3.793, 10.59, 12.025], [7.024, 1.469, 10.86], [7.636, 9.01, 9.588], [2.224, 7.022, 8.582], [3.272, 8.268, 6.498], [9.987, 6.098, 8.228], [8.67, 9.215, 6.788], [1.891, 0.118, 5.957], [10.214, 4.255, 12.607], [4.352, 3.371, 7.834], [6.244, 1.164, 12.228], [10.084, 5.055, 5.826], [0.534, 0.724, 6.66], [9.6, 4.361, 10.311], [1.067, 7.062, 6.278], [0.502, 2.31, 11.002], [5.823, 6.282, 10.706], [8.748, 9.251, 8.41], [8.274, 3.358, 5.416], [9.363, 3.619, 7.856], [5.638, 2.512, 8.423], [8.402, 2.256, 11.358], [4.963, 0.603, 13.01], [3.451, 5.706, 10.45], [1.954, 2.939, 10.567], [4.597, 10.316, 5.858], [0.81, 0.624, 8.29], [6.348, 6.304, 9.163], [2.918, 2.752, 13.535], [3.154, 5.65, 13.943], [2.168, 0.381, 9.179], [7.698, 5.417, 9.158], [9.775, 6.902, 12.699], [2.722, 1.782, 9.758], [8.501, 1.734, 20.27], [1.538, 0.248, 18.869], [6.79, 7.89, 20.98], [1.525, 0.824, 24.077], [1.562, 1.673, 20.384], [-0.235, 8.439, 20.836], [3.274, 7.222, 24.509], [3.274, 10.029, 24.45], [6.773, 10.031, 24.458], [6.776, 1.973, 24.508], [3.275, 4.78, 24.455], [-0.196, 5.953, 20.81], [6.834, 3.04, 20.722], [7.523, 6.964, 15.019], [8.514, 4.826, 22.501], [3.341, 0.62, 20.518], [8.523, 7.548, 22.694], [8.524, 0.826, 24.08], [5.023, 10.074, 22.496], [-0.27, 3.114, 20.857], [3.219, 8.376, 20.778], [5.01, 1.722, 20.349], [-0.308, 0.65, 20.452], [1.525, 6.074, 24.082], [0.02, 9.015, 16.93], [6.753, 0.54, 20.251], [8.513, 10.075, 22.496], [4.788, 3.177, 18.997], [6.772, 4.782, 24.463], [5.023, 4.826, 22.501], [5.026, 0.825, 24.081], [1.485, 5.564, 19.012], [4.962, 7.107, 20.563], [3.269, 3.124, 20.909], [3.274, 1.97, 24.508], [-0.225, 3.411, 22.982], [3.21, 9.544, 18.93], [1.509, 6.986, 20.523], [1.522, 4.822, 22.499], [3.319, 6.602, 15.248], [3.276, 8.66, 22.979], [1.525, 2.296, 22.69], [5.025, 7.547, 22.696], [1.522, 10.071, 22.494], [8.586, 5.534, 16.058], [8.593, 7.087, 20.532], [-0.228, 10.03, 24.447], [-0.225, 7.222, 24.508], [4.821, 0.468, 18.445], [1.667, 3.16, 18.998], [-0.225, 8.659, 22.978], [8.464, 8.42, 19.005], [6.774, 3.416, 22.985], [6.726, 4.178, 18.766], [6.776, 7.224, 24.51], [3.275, 3.411, 22.981], [8.826, 3.038, 18.653], [-0.291, 4.538, 19.368], [-0.224, 1.971, 24.507], [8.523, 6.076, 24.085], [5.027, 2.298, 22.696], [6.634, 9.158, 16.811], [-0.225, 9.638, 19.022], [5.026, 6.075, 24.086], [8.525, 2.299, 22.694], [-0.227, 4.78, 24.453], [8.78, 3.576, 15.816], [6.82, 9.626, 18.712], [9.83, 5.875, 17.692], [1.524, 7.545, 22.692], [5.467, 5.591, 19.47], [6.774, 8.665, 22.982], [1.1, 0.379, 15.354], [8.555, 1.954, 16.771], [10.051, 8.784, 11.956], [7.263, 9.33, 14.862], [10.155, 6.636, 15.291], [7.95, 0.756, 15.497], [7.233, 0.066, 10.054], [4.737, 1.534, 16.547], [3.258, 5.846, 20.611], [6.92, 5.314, 17.123], [1.709, 9.017, 12.814], [1.372, 8.212, 18.943], [0.85, 7.101, 16.814], [3.231, 4.094, 14.388], [4.709, 6.874, 16.759], [8.571, 0.474, 18.404], [2.78, 0.362, 16.315], [5.159, 8.466, 19.101], [3.34, 8.302, 17.277], [4.276, 1.862, 13.799], [6.723, 2.432, 17.412], [8.25, 8.349, 10.91], [3.208, 4.434, 19.253], [6.103, 7.198, 14.839], [2.744, 3.208, 11.968]]}, "run_times": ["melt and quench of 2 cells with the learned potential PET-MAD, 64 runs (169 atoms): 2,143 to 4,948 s each on 4 vCPUs (AMD EPYC, Intel Xeon).", "r²SCAN relaxation, 128 runs (169 atoms): 543 to 2,041 s each on 16 vCPUs (AMD EPYC, Intel Xeon).", "HSE06 single point, 4 runs (169 atoms): 779 to 1,603 s each on 16 vCPUs (AMD EPYC)."]}